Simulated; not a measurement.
{"formula": "Fe5NiIr4", "space_group": "P4/mmm", "property": "magnetic ground state among collinear orders", "method": {"name": "r²SCAN", "program": "dft", "known_error": "On metals of V to Ni other than oxides and halides in our tests, it told rightly whether a magnet has a net moment or is an antiferromagnet in 82 of 96, made strong magnets' net moments 14% too large on average, and gave moments to 13 of 22 that have no magnetic order. Its competing phases and elements may have used any of our builds. Put on one zero, their energies agreed within 0.13 meV per atom in nine of ten, but about one magnetic run in fifty ended in another state."}, "notes": ["The moments are spins alone, and a site's is that within a sphere whose radius is about 0.4 of its atom's shortest bond.", "A label such as Fe1 counts that element's sites, in the structure's order.", "The values with spin–orbit coupling rest on a further run, with no atom moved and the spins started along c. All the others leave it out.", "r²SCAN puts the magnetic metals Cr, Fe and Co too low in energy beside many of their compounds, so one that has been made can seem unstable, most of all where that element is among its competing phases.", "Plain r²SCAN's moments in the antiferromagnetic metals that we tested were about right where the measured ones are large, but 1 to 2 μB too high where those are about 2 μB or less. Plain r²SCAN also gives moments, small or large, to many metals that have no magnetic order."], "caution": "Some of these results are doubtful; see the notes after them.", "values": {"magnetic_order": "antiferromagnetic", "kind_of_order_is_decided_in_this_method": true, "net_moment_μB_per_formula_unit": 0.0, "site_moments_μB": {"Fe1": [3.29, -3.29], "Fe2": [3.28, -3.28], "Fe3": [3.25, -3.25]}, "with_spin_orbit": {"sizes_of_spin_moments_μB": {"Fe": 3.25}}, "without_it_on_the_same_k_points": {"sizes_of_spin_moments_μB": {"Fe": 3.26}}, "list_of_orders": [{"order": "the ground state's order (spins opposed in half of the Fe1–Fe1 pairs at 2.83 Å, none of the Fe3–Fe3 pairs at 2.94 Å, none of the Fe2–Fe3 pairs at 3.31 Å and none of the Fe1–Fe2 pairs at 3.34 Å)", "energy_meV_per_magnetic_atom": -166}, {"order": "spins opposed in half of the Fe1–Fe1 pairs at 2.83 Å, all of the Fe3–Fe3 pairs at 2.94 Å, none of the Fe2–Fe3 pairs at 3.31 Å and none of the Fe1–Fe2 pairs at 3.34 Å", "energy_meV_per_magnetic_atom": -126}, {"order": "spins opposed in none of the Fe1–Fe1 pairs at 2.83 Å, none of the Fe3–Fe3 pairs at 2.94 Å, all of the Fe2–Fe3 pairs at 3.31 Å and all of the Fe1–Fe2 pairs at 3.34 Å", "energy_meV_per_magnetic_atom": -78}, {"order": "spins opposed in all of the Fe1–Fe1 pairs at 2.83 Å, all of the Fe3–Fe3 pairs at 2.94 Å, all of the Fe2–Fe3 pairs at 3.31 Å and none of the Fe1–Fe2 pairs at 3.34 Å", "energy_meV_per_magnetic_atom": -48}, {"order": "parallel spins", "energy_meV_per_magnetic_atom": 0}]}, "structure": {"cell": {"a": 2.829, "c": 16.244}, "sites": [["Fe", "1a", 0, 0, 0], ["Fe", "2g", 0, 0, 0.2056], ["Fe", "2g", 0, 0, 0.4094], ["Ni", "1d", 0.5, 0.5, 0.5], ["Ir", "2h", 0.5, 0.5, 0.1031], ["Ir", "2h", 0.5, 0.5, 0.3098]], "relaxed_in": "r²SCAN", "starting_structure": "a calculated one from the Alexandria database"}, "ground_state": {"method": "r²SCAN", "program": "dft", "energy_above_hull_meV_per_atom": 32}, "notes_on_the_results": {"notes": ["By their coarse meshes of k-points, the list's energies can be several meV off.", "Spins are opposed in half of the Fe1–Fe1 pairs at 2.83 Å and in half of the Fe2–Fe2 pairs at 2.83 Å. The spins form alternating (100) layers, 2.8 Å apart.", "This is the lowest state found from 46 collinear starts. The list's distances and energies, per Fe, are from rougher runs with fewer k-points, on one structure close to the final one. With the two compared states relaxed and with the full k-points, this state lies 82 meV per Fe below parallel spins. The list leaves out further states, from −33 up.", "In its magnetic order, a distortion strains the crystal by up to 0.7%, which is averaged out in the structure that is given."]}}